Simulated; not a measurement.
{"formula": "Rb2NaGaBi2", "space_group": "Ibam", "property": "refractive index and optical absorption", "method": {"name": "r²SCAN+rVV10 by independent particles, moved to HSE06's gap, without excitons, local fields, phonons or spin–orbit coupling", "program": "dft", "known_error": "In our test on PbTe, whose gap spin–orbit coupling nearly closes, this method falsely made it a solar cell of 28% efficiency."}, "notes": ["If p, d or f levels of Bi form a band edge, spin–orbit coupling mixes them, which can shrink the spread between polarisations.", "The onsets share the error of HSE06's gap. In our tests on 56 compounds of Tl, Pb or Bi, HSE06 without spin–orbit coupling missed the measured gap by 0.5 eV on average, and was usually too wide.", "The remaining notes are on the crystal's structure and ground state.", "The ground state's two gaps alone don't show whether spin–orbit coupling has inverted the bands.", "Without spin–orbit coupling, the gap in r²SCAN+rVV10 of a compound of Pb, Bi or Po can be far wider than the real one, as it is in PbTe and Bi₂Te₃.", "With spin–orbit coupling a gap in r²SCAN+rVV10 is usually too narrow, unless the bands are inverted, so it needn't be nearer the real one than the gap without."], "caution": "Some of these results are doubtful; see the notes after them.", "values": {"refractive_index_at_long_wavelengths": 3.22, "electronic_permittivity": 10.4, "refractive_index_at_589_nm": 3.54, "refractive_index_at_589_nm_by_polarisation": {"along a": 3.05, "along b": 2.97, "along c": 4.45}, "birefringence_at_long_wavelengths": 0.335, "birefringence_at_589_nm": 1.487, "abbe_number": null, "onset_of_direct_absorption_at_1_per_μm_eV": 0.9, "onset_above_band_gap_eV": 0.19, "onset_of_direct_absorption_at_10_per_μm_eV": 1.35, "direct_absorption_at_589_nm_per_μm": 36, "efficiency_of_an_ideal_solar_cell_0.5_μm_thick_by_direct_absorption_percent": 21.1}, "structure": {"cell": {"a": 7.308, "b": 16.317, "c": 7.251}, "sites": [["Rb", "8j", 0.2364, 0.1673, 0], ["Na", "4a", 0, 0, 0.25], ["Ga", "4b", 0.5, 0, 0.25], ["Bi", "8j", 0.2077, 0.4037, 0]], "relaxed_in": "r²SCAN+rVV10", "starting_structure": "a calculated one, made by putting other elements into a structure from the Materials Project or the Crystallography Open Database and relaxing it with the learned potential PET-OMat"}, "ground_state": {"method": "r²SCAN+rVV10", "program": "dft", "energy_above_hull_meV_per_atom": 0, "magnetic_order": "none"}, "notes_on_the_results": {"notes": ["Spin–orbit coupling takes much of HSE06's gap, so this spectrum, which lacks it, may be far from the real one.", "Every transition is moved up by 0.13 eV, which makes the least direct gap 0.72 eV, as in HSE06. That is also its band gap, to within 0.02 eV.", "The transition across r²SCAN+rVV10's least direct gap, at Γ, is allowed: its Kane energy 2|p|²/m is 2.64 eV, as a mean over polarisations (7.9 along a, 0.00 along b and 0.00 along c).", "Some polarisation reaches 1 per μm at 0.76 eV, and at 1.04 eV all of them do, a spread of 0.28 eV. By axis, it is first reached at 0.76 eV along a, 1.04 eV along b and 0.92 eV along c.", "Up to 8 eV, the mean ε₂, smoothed by 0.1 eV, has peaks of 9.8 at 2.1 eV and 14 at 3.4 eV.", "Light of 589 nm lies above the direct gap, so the index there is the real part of a complex one, which we haven't tested and which can change fast with the wavelength. The mean index doesn't rise from 656 nm to 486, where it is 3.57 and 3.33, so it has no Abbe number.", "Sunlight (AM1.5G) offers 59.9 mA/cm² above the band gap of 0.71 eV, of which a film 500 nm thick on a mirror, with no reflection at its front, absorbs 52.8. With only the radiative loss of a perfect absorber with that gap, a film's efficiency would be 21.1%.", "Spin–orbit coupling, which is left out, narrows the least direct gap by 0.56 eV, and may move the onsets by as much. A solar cell's efficiency could be far from this one.", "Spin–orbit coupling may invert these bands, which would make this spectrum's edge false."]}, "run_times": {"this_property": ["HSE06 single point with band energies (12 atoms, 32 k-points, bands at 7 k-points): 46 s on 16 vCPUs (Intel Xeon).", "r²SCAN+rVV10 single point with independent-particle optics (12 atoms, 75 k-points, 144 bands, k·p interpolation between the k-points): 1.8 min on 4 vCPUs (Intel Xeon).", "r²SCAN+rVV10 single point with independent-particle optics (12 atoms, 75 k-points, 1 k-point for the optics, 21 empty bands): 59 s on 4 vCPUs (Intel Xeon).", "Together these used 24 vCPU-minutes."]}}